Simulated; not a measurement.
{"material": "Rh(111) on OsB₂(210) (ruthenium diboride structure)", "family": "metal films on ceramics with which they would react", "design": {"metal": "Rh(111)", "substrate": "OsB2(210)"}, "interface": "Rh(111) on OsB₂(210) (ruthenium diboride structure)", "metal_structure": "fcc", "model": "A clean film on a clean face, at 0 K. It is strained to a common cell with at least six of its atoms to a layer, and never to a smaller one or a multiple of that, even where the two lattices match, so it usually meets the face at many different sites. The work of adhesion is the work to part them, or twice the metal's surface energy if that is less. The contact angle follows from it by the Young–Dupré equation.", "method": "r²SCAN+rVV10 with PAW at 450 eV, in the DFT code. The learned potential PET-MAD searched for the face's reconstruction and the film's placing, and DFT relaxed the lowest that it found, with the ceramic's lower half held and the film's outer layers rigid. There is no dipole correction. Each material's crystal and surface energy, and an insulator's band edges, were calculated once beforehand, and aren't among this design's timed runs.", "check_against_measurements": {"summary": "This method failed its check. On 45 pairs that would react, changes in the work of adhesion were 1.3 J/m² from those of liquid drops, mostly read at second hand, where 0.45 was allowed and predicting none gives 0.94. Under half of the large changes had the right sign. The drops' works were divided by 0.78, for temperature. A real drop lies on the products of its reaction, while this film lies on the unreacted crystal. The angle was not scored, and the height and any barrier are unchecked.", "properties": {}}, "known_limit": "The work to part is the strained film's, while the metal's surface energy is the unstrained one. The contact angle, the cap on the work of adhesion and any interface energy therefore mix the two, and may be biased where the strain changes the film's area by over 5%, as it does in this cell. The size of that bias wasn't calculated.", "work_of_adhesion_J_per_m2": 4.13, "work_to_part_J_per_m2": 4.13, "work_to_part_before_sides_relax_J_per_m2": 5.17, "work_to_part_by_PET_MAD_J_per_m2": 3.4, "given_back_as_sides_relax_J_per_m2": {"film": 0.6, "ceramic": 0.44}, "contact_angle_degrees": 57, "metal_surface_energy_J_per_m2": 2.67, "ceramic_surface_energy_mean_of_both_faces_J_per_m2": 2.79, "first_layer_above_highest_ceramic_atom_angstrom": 1.32, "first_layer_to_nearest_ceramic_atom": {"Rh–B": {"least_angstrom": 2.01, "mean_angstrom": 2.29, "film_atoms": 12, "film_atoms_near_the_least": 8, "near_means_within_angstrom": 0.35}, "Rh–Os": {"least_angstrom": 2.44, "mean_angstrom": 2.84, "film_atoms": 12, "film_atoms_near_the_least": 6, "near_means_within_angstrom": 0.35}}, "in_the_top_angstrom_of_a_cell_of_the_bare_face": "3 B and 2 Os", "area_angstrom2": 79.6, "film_principal_strains": [0.0538, 0.0133], "angle_as_laid_between_film_shortest_in_plane_bond_and_face_shortest_repeat_degrees": 0.0, "k_mesh": [3, 3, 1], "crystals": ["OsB₂ is indexed in Pmmn, with a = 2.871 Å, b = 4.674 Å, c = 4.071 Å, as DFT relaxed it. It started from the Crystallography Open Database's entry 1510804, which PET-MAD relaxed first."], "structure_relaxed_by_PET_MAD": {"cell_angstrom": [[0.0, 8.143, 0.0], [-9.779, 0.0, 0.0], [0.0, 0.0, 26.845]], "elements": ["B", "B", "Os", "Os", "B", "B", "B", "B", "Os", "Os", "B", "B", "B", "B", "Os", "Os", "B", "B", "B", "B", "Os", "Os", "B", "B", "B", "B", "Os", "Os", "B", "B", "B", "B", "Os", "Os", "B", "B", "B", "B", "Os", "Os", "B", "B", "B", "B", "Os", "Os", "B", "B", "B", "B", "Os", "Os", "B", "B", "B", "B", "Os", "Os", "B", "B", "B", "B", "Os", "Os", "B", "B", "B", "B", "Os", "Os", "B", "B", "Rh", "Rh", "Rh", "Rh", "Rh", "Rh", "Rh", "Rh", "Rh", "Rh", "Rh", "Rh", "Rh", "Rh", "Rh", "Rh", "Rh", "Rh", "Rh", "Rh", "Rh", "Rh", "Rh", "Rh", "Rh", "Rh", "Rh", "Rh", "Rh", "Rh", "Rh", "Rh", "Rh", "Rh", "Rh", "Rh", "Rh", "Rh", "Rh", "Rh", "Rh", "Rh", "Rh", "Rh", "Rh", "Rh", "Rh", "Rh"], "positions_angstrom": [[-8.04, 1.546, 5.5], [-8.04, 5.618, 5.5], [-8.819, 3.547, 5.911], [-8.819, 7.618, 5.911], [-9.694, 1.563, 5.973], [-9.694, 5.635, 5.973], [-5.363, 2.614, 6.166], [-5.363, 6.686, 6.166], [-6.279, 0.652, 6.41], [-6.279, 4.723, 6.41], [-7.074, 2.638, 6.522], [-7.074, 6.71, 6.522], [-2.782, 1.532, 6.831], [-2.782, 5.604, 6.831], [-3.68, 3.487, 7.118], [-3.68, 7.558, 7.118], [-4.489, 1.491, 7.223], [-4.489, 5.562, 7.223], [-0.12, 2.639, 7.437], [-0.12, 6.71, 7.437], [-1.039, 0.646, 7.566], [-1.039, 4.717, 7.566], [-1.864, 2.638, 7.938], [-1.864, 6.709, 7.938], [-7.213, 1.48, 8.157], [-7.213, 5.552, 8.157], [-8.068, 3.457, 8.539], [-8.068, 7.528, 8.539], [-8.97, 1.489, 8.666], [-8.97, 5.56, 8.666], [-4.57, 2.6, 8.838], [-4.57, 6.672, 8.838], [-5.438, 0.633, 9.104], [-5.438, 4.704, 9.104], [-6.306, 2.6, 9.371], [-6.306, 6.672, 9.371], [-1.915, 1.471, 9.524], [-1.915, 5.542, 9.524], [-2.798, 3.436, 9.812], [-2.775, 7.501, 9.843], [-3.66, 1.462, 10.08], [-3.662, 5.541, 10.093], [-9.003, 2.588, 10.231], [-9.002, 6.649, 10.246], [-0.146, 0.616, 10.378], [-0.152, 4.686, 10.415], [-0.992, 2.591, 10.714], [-0.991, 6.657, 10.744], [-6.293, 1.457, 10.972], [-6.296, 5.523, 10.95], [-7.164, 3.431, 11.269], [-7.158, 7.49, 11.236], [-8.066, 1.452, 11.405], [-8.086, 5.514, 11.462], [-3.688, 2.556, 11.64], [-3.689, 6.621, 11.68], [-4.525, 0.555, 11.874], [-4.527, 4.638, 11.881], [-5.415, 2.538, 12.237], [-5.448, 6.608, 12.264], [-1.077, 1.455, 12.235], [-1.076, 5.531, 12.302], [-1.899, 3.446, 12.468], [-1.886, 7.528, 12.535], [-2.789, 1.46, 12.857], [-2.812, 5.554, 12.943], [-8.116, 2.532, 12.952], [-7.98, 6.527, 13.032], [-9.076, 0.522, 12.955], [-9.136, 4.576, 13.062], [-0.114, 2.472, 13.425], [0.004, 6.659, 13.39], [-8.248, 7.282, 14.963], [-10.848, 8.748, 14.914], [-3.486, 7.384, 14.8], [-5.827, 8.734, 14.732], [-8.245, 10.142, 14.942], [-10.868, 11.481, 15.02], [-3.468, 10.094, 14.75], [-5.835, 11.289, 14.137], [-7.702, 4.668, 15.036], [-10.923, 5.95, 14.909], [-3.556, 4.623, 14.658], [-5.786, 6.149, 14.243], [-7.592, 6.062, 17.128], [-10.062, 7.375, 17.055], [-2.791, 6.029, 17.011], [-5.149, 7.37, 16.951], [-7.501, 8.734, 17.056], [-10.048, 10.086, 17.078], [-2.736, 8.746, 17.018], [-5.167, 10.108, 16.952], [-7.597, 11.402, 17.104], [-9.985, 4.692, 17.031], [-2.789, 11.45, 17.032], [-5.177, 4.672, 16.968], [-6.762, 4.666, 19.158], [-9.207, 6.023, 19.158], [-1.873, 4.666, 19.158], [-4.317, 6.023, 19.158], [-6.762, 7.38, 19.158], [-9.207, 8.737, 19.158], [-1.873, 7.38, 19.158], [-4.317, 8.737, 19.158], [-6.762, 10.094, 19.158], [-9.207, 11.451, 19.158], [-1.873, 10.094, 19.158], [-4.317, 11.451, 19.158], [-8.392, 7.38, 21.345], [-10.836, 8.737, 21.345], [-3.502, 7.38, 21.345], [-5.947, 8.737, 21.345], [-8.392, 10.094, 21.345], [-10.836, 11.451, 21.345], [-3.502, 10.094, 21.345], [-5.947, 11.451, 21.345], [-8.392, 4.666, 21.345], [-10.836, 6.023, 21.345], [-3.502, 4.666, 21.345], [-5.947, 6.023, 21.345]]}, "structure_relaxed_by_DFT": {"cell_angstrom": [[0.0, 8.143, 0.0], [-9.779, 0.0, 0.0], [0.0, 0.0, 26.845]], "elements": ["B", "B", "Os", "Os", "B", "B", "B", "B", "Os", "Os", "B", "B", "B", "B", "Os", "Os", "B", "B", "B", "B", "Os", "Os", "B", "B", "B", "B", "Os", "Os", "B", "B", "B", "B", "Os", "Os", "B", "B", "B", "B", "Os", "Os", "B", "B", "B", "B", "Os", "Os", "B", "B", "B", "B", "Os", "Os", "B", "B", "B", "B", "Os", "Os", "B", "B", "B", "B", "Os", "Os", "B", "B", "B", "B", "Os", "Os", "B", "B", "Rh", "Rh", "Rh", "Rh", "Rh", "Rh", "Rh", "Rh", "Rh", "Rh", "Rh", "Rh", "Rh", "Rh", "Rh", "Rh", "Rh", "Rh", "Rh", "Rh", "Rh", "Rh", "Rh", "Rh", "Rh", "Rh", "Rh", "Rh", "Rh", "Rh", "Rh", "Rh", "Rh", "Rh", "Rh", "Rh", "Rh", "Rh", "Rh", "Rh", "Rh", "Rh", "Rh", "Rh", "Rh", "Rh", "Rh", "Rh"], "positions_angstrom": [[-8.04, 1.546, 5.5], [-8.04, 5.618, 5.5], [-8.819, 3.547, 5.911], [-8.819, 7.618, 5.911], [-9.694, 1.563, 5.973], [-9.694, 5.635, 5.973], [-5.363, 2.614, 6.166], [-5.363, 6.686, 6.166], [-6.279, 0.652, 6.41], [-6.279, 4.723, 6.41], [-7.074, 2.638, 6.522], [-7.074, 6.71, 6.522], [-2.782, 1.532, 6.831], [-2.782, 5.604, 6.831], [-3.68, 3.487, 7.118], [-3.68, 7.558, 7.118], [-4.489, 1.491, 7.223], [-4.489, 5.562, 7.223], [-0.12, 2.639, 7.437], [-0.12, 6.71, 7.437], [-1.039, 0.646, 7.566], [-1.039, 4.717, 7.566], [-1.864, 2.638, 7.938], [-1.864, 6.709, 7.938], [-7.213, 1.48, 8.157], [-7.213, 5.552, 8.157], [-8.068, 3.457, 8.539], [-8.068, 7.528, 8.539], [-8.97, 1.489, 8.666], [-8.97, 5.56, 8.666], [-4.57, 2.6, 8.838], [-4.57, 6.672, 8.838], [-5.438, 0.633, 9.104], [-5.438, 4.704, 9.104], [-6.306, 2.6, 9.371], [-6.306, 6.672, 9.371], [-1.915, 1.471, 9.524], [-1.915, 5.542, 9.524], [-2.795, 3.443, 9.816], [-2.773, 7.511, 9.856], [-3.659, 1.467, 10.086], [-3.657, 5.548, 10.094], [-9.012, 2.581, 10.212], [-9.01, 6.643, 10.233], [-0.156, 0.615, 10.342], [-0.164, 4.685, 10.381], [-0.992, 2.591, 10.705], [-0.99, 6.653, 10.735], [-6.303, 1.466, 10.959], [-6.305, 5.537, 10.942], [-7.163, 3.458, 11.25], [-7.154, 7.524, 11.222], [-8.054, 1.469, 11.393], [-8.073, 5.537, 11.442], [-3.719, 2.559, 11.655], [-3.717, 6.631, 11.702], [-4.537, 0.545, 11.85], [-4.526, 4.633, 11.848], [-5.431, 2.545, 12.271], [-5.477, 6.602, 12.289], [-1.091, 1.463, 12.226], [-1.087, 5.534, 12.313], [-1.92, 3.459, 12.443], [-1.887, 7.55, 12.524], [-2.812, 1.469, 12.855], [-2.818, 5.57, 12.946], [-8.074, 2.517, 12.936], [-7.822, 6.456, 13.068], [-9.111, 0.516, 12.898], [-9.137, 4.551, 12.985], [-0.12, 2.461, 13.415], [0.035, 6.642, 13.377], [-8.31, 7.293, 14.918], [-10.838, 8.741, 14.894], [-3.509, 7.389, 14.757], [-5.823, 8.734, 14.696], [-8.264, 10.118, 14.905], [-10.857, 11.498, 14.972], [-3.457, 10.112, 14.742], [-5.851, 11.28, 14.188], [-7.776, 4.655, 15.002], [-10.922, 5.956, 14.856], [-3.575, 4.631, 14.632], [-5.859, 6.173, 14.288], [-7.586, 6.072, 17.089], [-10.052, 7.393, 17.034], [-2.76, 6.053, 16.98], [-5.137, 7.391, 16.92], [-7.492, 8.738, 17.001], [-10.028, 10.092, 17.041], [-2.725, 8.758, 16.985], [-5.169, 10.128, 16.924], [-7.61, 11.413, 17.072], [-9.971, 4.707, 16.999], [-2.756, 11.457, 16.991], [-5.148, 4.692, 16.932], [-6.751, 4.677, 19.101], [-9.196, 6.034, 19.101], [-1.862, 4.677, 19.101], [-4.307, 6.034, 19.101], [-6.751, 7.391, 19.101], [-9.196, 8.748, 19.101], [-1.862, 7.391, 19.101], [-4.307, 8.748, 19.101], [-6.751, 10.105, 19.101], [-9.196, 11.462, 19.101], [-1.862, 10.105, 19.101], [-4.307, 11.462, 19.101], [-8.381, 7.391, 21.288], [-10.826, 8.748, 21.288], [-3.492, 7.391, 21.288], [-5.936, 8.748, 21.288], [-8.381, 10.105, 21.288], [-10.826, 11.462, 21.288], [-3.492, 10.105, 21.288], [-5.936, 11.462, 21.288], [-8.381, 4.677, 21.288], [-10.826, 6.034, 21.288], [-3.492, 4.677, 21.288], [-5.936, 6.034, 21.288]]}, "notes_on_the_results": {"warnings": ["By PET-MAD's energies of known phases, these two would react, by 0.21 eV an atom. This is their contact before any new phase has grown."]}, "run_times": ["search of a film's placings with PET-MAD (120 atoms): 120 s on 16 vCPUs (AMD EPYC).", "r²SCAN+rVV10 relaxation of a slab, 5 runs (48 to 120 atoms): 30 to 342 s each on 16 vCPUs (AMD EPYC, Intel Xeon)."]}